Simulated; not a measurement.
{"formula": "ReBr3", "space_group": "R-3m", "property": "large polarons", "method": {"name": "r²SCAN+rVV10, by Fröhlich's model and Feynman's solution of it, from the band masses, the Born charges and the vibrations at Γ, with the response to a field in r²SCAN", "program": "dft", "known_error": "In our tests on six simple semiconductors and halides, the electrons' coupling lay within 20% of the value that follows from measurements in five (listed by Devreese, arXiv:cond-mat/0004497) and was half of it in CuCl (whose measured phonon we took from memory), and holes, edges of d or f bands and compounds of Pb, Bi or Po weren't tested."}, "notes": ["Spin–orbit coupling is left out. Where an edge is made of the levels of Re or Br, other than s levels, it can change that carrier's mass severalfold, and the other values change with the mass.", "Masses are in electron masses, at the polar phonons' energy from each band edge, and α is the Fröhlich coupling. The model leaves out short-range forces, which can trap a carrier whatever its α.", "Here k is in the reciprocal vectors of the cell that is given."], "caution": "Some of these results are doubtful; see the notes after them.", "values": {"electron_frohlich_coupling": 1.87, "electron_polaron_binding_meV": 47, "electron_polaron_mass_m_e": null, "hole_frohlich_coupling": null, "hole_polaron_binding_meV": null, "hole_polaron_mass_m_e": null, "mean_longitudinal_polar_phonon_meV": 25}, "structure": {"cell": {"a": 10.658, "c": 21.831}, "sites": [["Re", "18h", 0.076, 0.924, 0.2756], ["Br", "18h", 0.1068, 0.8932, 0.1682], ["Br", "18h", 0.1062, 0.8938, 0.3885], ["Br", "18h", 0.1594, 0.8406, 0.7221]], "relaxed_in": "r²SCAN+rVV10", "starting_structure": "a calculated one from the Materials Cloud three-dimensional crystals database, as copied in the data set Massive Atomic Diversity"}, "ground_state": {"method": "r²SCAN+rVV10", "program": "dft", "energy_above_hull_meV_per_atom": 0, "magnetic_order": "none"}, "notes_on_the_results": {"notes": ["ε∞ is 4.97 and ε₀ is 5.56, and 1/ε∞ − 1/ε₀, as a mean over directions, is 0.0214. The longitudinal polar modes that screen most lie between 16 and 32 meV.", "Electrons, at the zone-boundary point k = (0, 0, 1.5): the conductivity mass is 13, and α uses ⟨√m⟩² = 14. Summed over the polar modes, α is 1.87, and with a mean phonon of 24 meV the length √(ħ/2mω) is 3.3 Å. The polaron is bound by 46.9 meV, and its mass is 20. By direction and band, the masses run from about 7.2 to 30 or more, so one mass stands for them only roughly. So heavy a carrier, with so short a length, may really be a small polaron, which this model doesn't describe. The band is no ellipsoid, and by a rough estimate its warping could change the polaron's mass by over a fifth. So the polaron's mass counts as no value.", "Holes, at a point near k = (0.33, 0.33, 0): by our interpolation, one of their bands is flat, or curves the other way, in some direction, so no mass is given, and the model isn't applied.", "Each band within 0.12 eV of an edge is calculated out to 0.4 Å⁻¹ from it, and interpolated smoothly between the calculated directions. The conductivity mass is from the carriers' mean squared speed in those bands, by Boltzmann's weights. Their kT is set to two fifths of the phonons' energy, so that a parabolic band's current would be carried at that energy.", "For the coupling and the range of masses, a band is taken as a parabola in each direction, which understates α and the polaron's mass where it flattens further out. Where it doesn't reach the phonons' energy, the parabola is fitted where it comes nearest to that, and is rough. In the coupling, a split-off band counts by its Boltzmann factor at 300 K, or is left out if it's over 0.04 eV away and flat in some direction. A polaron's mass is the conductivity mass times the factor that Feynman's whole solution gives for the ellipsoid that best fits its band.", "With so narrow a calculated gap, ε∞ and a light band's mass can be far off, and the polarons' values with them.", "The remaining notes are on the crystal's structure and ground state.", "At its size, the gap in r²SCAN+rVV10 is typically 20 to 40% too narrow, by our tests, and can be under half the real one."]}, "run_times": {"this_property": ["r²SCAN+rVV10 finite-difference Γ-point phonons with their ground state (24 atoms, 50 k-points): 3.2 min on 16 vCPUs (Intel Xeon).", "r²SCAN DFPT permittivity and Born charges with their ground state (24 atoms, 50 k-points, further k-points of its own for the field's response): 4 s on one H100 GPU.", "r²SCAN+rVV10 single point with band energies, 2 runs (24 atoms, 3×3×3 k-mesh): 21 s (bands at 56 k-points) and 34 s (bands at 196 k-points) on 16 vCPUs.", "r²SCAN+rVV10 single point with band energies (24 atoms, 3×3×3 k-mesh, bands at 366 k-points): 48 s on 16 vCPUs (Intel Xeon).", "Together these used 78 vCPU-minutes and 4 s of an H100."]}}